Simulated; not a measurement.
{"formula": "Ca3Al2Si3O12", "space_group": "Ia-3d", "property": "sound speeds, the Debye temperature, and rough estimates of the thermal conductivity", "method": {"name": "Christoffel's equation for sound, starting from the crystal as relaxed in r²SCAN", "program": "dft", "run_in": "r²SCAN", "by_quantity": ["Debye temperature, longitudinal speed of sound, transverse speed of sound: r²SCAN, from the elastic constants"], "in_general": "The elastic constants, from strained cells in the ground state's own method, give the speeds and the Debye temperature. Cahill's model gives the conductivity of a glass, and Slack's formula a rough one for the crystal, with no scattering calculated and the anharmonicity guessed from Poisson's ratio. In our test on 51 measured crystals, with r²SCAN's elastic constants, Slack's was typically off by a factor of 2.6, either way. The ground state's own program gives the stresses. Our own scripts fit the elastic constants to them, and apply the published formulas."}, "values": {"longitudinal_sound_speed_of_a_polycrystal_in_km/s": 9.36, "shear_sound_speed_of_a_polycrystal_in_km/s": 5.49, "Debye_mean_of_the_sound_speeds_in_km/s": 6.09, "highest_sound_speed_in_any_direction_in_km/s": 9.5, "lowest_sound_speed_in_any_direction_in_km/s": 5.38, "acoustic_impedance_of_a_polycrystal_in_MRayl": 33.7, "Debye_temperature_from_the_elastic_constants_in_K": 831, "least_lattice_thermal_conductivity_at_300_K_by_Cahill's_model_in_W/(m_K)": 1.6, "lattice_thermal_conductivity_at_300_K_by_Slack's_formula_in_W/(m_K)": 7.8}, "structure": {"cell": {"a": 11.846}, "sites": [["Ca", "24c", 0.125, 0, 0.25], ["Al", "16a", 0, 0, 0], ["Si", "24d", 0.375, 0, 0.25], ["O", "96h", 0.0383, 0.0451, 0.6512]], "relaxed_in": "r²SCAN", "starting_structure": "a measured one from the Crystallography Open Database"}, "notes_on_the_results": {"notes": ["Sound, from the elastic constants by the DFT code's r²SCAN: in a polycrystal 9.36 km/s lengthwise and 5.49 in shear, from a bulk modulus of 171 GPa, a shear modulus of 109 GPa and a density of 3.60 g/cm³. Its acoustic impedance is 33.7 MRayl.", "The three waves' speeds in km/s are 9.50, 5.38 and 5.38 along a. Over all directions they range from 5.38 to 9.50.", "Debye temperature: 831 K, from a mean speed of 6.09 km/s, which is over the single crystal's directions and weights the slowest waves most.", "Cahill's model gives 1.60 W/(m K) at 300 K for the conductivity that its lattice would have as a glass, which is roughly the least that it could have.", "Slack's formula gives 7.8 W/(m K) at 300 K, for 80 atoms in the primitive cell and a Grüneisen parameter of 1.44, which is only guessed from Poisson's ratio, 0.24. No scattering of phonons was calculated."]}, "run_times": {"this_calculation": ["r²SCAN relaxation in a fixed cell for the elastic constants, 2 runs (80 atoms, 3×3×3 k-mesh, 5 steps): 2.6 min each on 4 vCPUs (Intel Xeon 6975P-C)."]}}